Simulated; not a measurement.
{"material": "amorphous Ge₃₇Se₆₃", "family": "infrared chalcogenide glasses", "design": {"base": "Se", "second": "Ge", "second_percent": 37, "third": null, "third_percent": 0, "fourth": null, "fourth_percent": 0}, "nominal_atomic_percent": {"Ge": 37.0, "Se": 63.0}, "method": "One cell of this glass, which learned potentials quenched from the melt and DFT then relaxed. One cell's values scatter about the glass's. The melts were cooled under a load, which was chosen to bring six trial glasses near their measured densities. So fast a quench leaves more disorder than a real glass has, and the composition may really crystallise or unmix. VASP then calculated the cells in r²SCAN+rVV10 at one k-point, without spin. A cell counts as relaxed if no force is over 0.15 eV/Å. A learned potential proposes how the ions follow a strain or a field, and directions in which it slides are pinned. That can leave one cell's modulus a fifth too high. The moduli are Voigt's averages, an upper bound. Neighbours are counted within 0.4 Å of the sum of their covalent radii but not across four-membered rings, and their means are over the atoms. The mean bond length averages each kind of bond's median. The formation energy is from the elements' crystals and molecules, whose runs had their own cutoff and k-meshes, with no correction. The electrons' responses are plain r²SCAN's. The spectrum is of independent electrons on a finer mesh, with the empty bands raised by HSE06's shift. Tauc's line is fitted where α is 100,000 to 400,000 per cm. The index is at 1550 nm, from that spectrum alone. The index leaves out the defects' absorption, below the Tauc gap or under 0.25 eV in r²SCAN. A nearly gapless cell's index can be a fifth from the others'.", "check_against_measurements": {"summary": "Against measurements on chalcogenide films and glasses, this method's mean error, and its root-mean-square error in a change, were: density 3% low and 4% (32 cases, and 1 with no value); Young's modulus 14% low and 20% (32 cases); index 7% high and 11% (18 cases); dielectric constant κ 4% high and 24% (8 cases, and 2 with no value); Tauc gap 22% low and 29% (27 cases). Over amorphous materials of all sorts, they were 1% high and 2% for 50 bond lengths, and 1% high and 13% for 53 coordination numbers. Between like materials the Tauc gap did no better than predicting no change. There were too few cases to judge dielectric constant κ. No formation energy or thermal conductivity was compared.", "properties": {"density": {"bar": "met", "least_change_taken_as_resolved": "10%"}, "Young's modulus": {"bar": "missed, with an error in a change of 20%, against a bar of 13% and 44% for predicting no change", "least_change_taken_as_resolved": "22%"}, "refractive index": {"bar": "missed, with an error in a change of 11%, against a bar of 3.5% and 22% for predicting no change", "least_change_taken_as_resolved": "13%"}, "mean bond length": {"bar": "missed, with an error in a change of 2.7% among films, against a bar of 2% and 22% for predicting no change", "least_change_taken_as_resolved": "4%"}, "mean coordination number": {"bar": "missed, with an error in a change of 13% (15% among films), against a bar of 10% and 69% for predicting no change", "least_change_taken_as_resolved": "17%"}}, "failed": {"Tauc gap, between like materials": "an error in a change of 29%, against a bar of 9% and 24% for predicting no change"}}, "atoms_in_the_cell": {"Ge": 37, "Se": 63}, "density_g_per_cm3": 4.405, "youngs_modulus_gpa": 18.653, "mean_coordination": 2.72, "mean_bond_length_angstrom": 2.395, "formation_energy_ev_per_atom": -0.191, "static_dielectric_constant": 10.919, "refractive_index": 2.682, "tauc_gap_ev": 1.475, "bulk_modulus_gpa": 15.579, "shear_modulus_gpa": 7.172, "electronic_dielectric_constant": 6.903, "hse06_gap_between_levels_at_gamma_ev": 1.424, "failures": [], "structure_from_the_learned_potential": {"cubic_cell_side_angstrom": 14.227, "positions_angstrom": {"Ge": [[5.025, 6.521, 10.393], [2.197, 8.683, 8.543], [13.917, 13.335, 12.663], [6.984, 4.645, 2.137], [9.493, 10.79, 5.86], [1.652, 0.146, 6.56], [6.041, 11.72, 2.016], [7.592, 7.586, 7.058], [4.668, 5.029, 14.173], [12.264, 5.344, 9.717], [13.149, 6.988, 2.842], [5.788, 1.261, 7.132], [7.871, 13.188, 0.139], [1.459, 9.522, 5.381], [13.879, 7.119, 7.223], [9.672, 7.856, 10.053], [2.315, 11.615, 12.735], [12.114, 2.366, 3.312], [0.973, 11.697, 8.803], [0.709, 5.43, 11.482], [4.139, 13.417, 9.872], [11.825, 12.514, 6.693], [6.865, 9.476, 4.678], [11.337, 8.063, 0.089], [1.667, 2.796, 0.908], [12.649, 2.147, 11.08], [7.748, 6.657, 13.182], [7.211, 4.161, 5.691], [2.421, 5.5, 3.112], [13.341, 9.939, 2.153], [12.69, 1.617, 6.207], [4.539, 2.581, 3.958], [5.144, 2.825, 10.354], [7.27, 0.829, 11.611], [11.849, 1.721, 0.305], [8.463, 10.063, 12.248], [2.645, 10.661, 2.184]], "Se": [[2.107, 5.242, 0.539], [2.943, 7.9, 10.63], [11.04, 6.454, 2.062], [13.346, 3.339, 1.401], [5.975, 11.881, 13.867], [11.039, 6.902, 8.36], [0.044, 11.012, 12.319], [0.078, 8.074, 1.026], [7.87, 5.334, 7.64], [7.537, 2.806, 10.376], [13.283, 0.497, 4.167], [12.521, 6.006, 11.908], [7.849, 8.989, 8.92], [10.219, 1.777, 2.032], [8.003, 12.996, 2.478], [14.107, 9.029, 8.859], [1.964, 13.92, 13.201], [11.397, 3.167, 9.294], [10.948, 12.058, 4.511], [4.008, 12.488, 2.933], [0.528, 2.875, 11.751], [4.896, 4.48, 5.314], [6.013, 2.43, 2.129], [5.359, 6.272, 2.049], [2.948, 8.76, 3.529], [3.212, 9.956, 14.21], [2.223, 2.843, 3.494], [13.053, 8.892, 4.326], [4.792, 0.755, 11.692], [9.091, 8.44, 5.167], [14.197, 12.288, 6.514], [0.078, 5.32, 3.973], [8.261, 4.641, 0.116], [11.262, 10.385, 1.212], [5.546, 8.003, 5.95], [4.364, 2.833, 8.16], [8.799, 5.952, 11.17], [11.513, 3.484, 5.304], [3.933, 11.304, 10.955], [5.433, 7.231, 12.844], [12.569, 13.7, 0.371], [3.755, 4.468, 11.225], [9.616, 12.407, 12.822], [0.399, 2.099, 7.389], [0.249, 5.251, 8.864], [11.12, 0.374, 7.498], [6.087, 13.479, 8.448], [10.862, 2.52, 12.596], [6.406, 9.415, 2.405], [10.554, 10.938, 7.954], [4.678, 0.531, 5.183], [10.718, 9.507, 11.302], [8.537, 4.958, 3.919], [2.082, 0.025, 9.13], [7.236, 11.568, 5.706], [3.033, 10.72, 7.612], [0.574, 11.792, 2.344], [2.153, 7.284, 6.594], [8.705, 8.52, 0.063], [7.765, 1.252, 13.852], [7.929, 2.007, 6.432], [8.356, 13.08, 10.847], [12.857, 14.021, 10.651]]}}, "structure_relaxed_by_dft": {"cubic_cell_side_angstrom": 14.241, "positions_angstrom": {"Ge": [[5.15, 6.501, 10.446], [2.217, 8.652, 8.565], [13.965, 13.418, 12.737], [7.061, 4.605, 2.351], [9.494, 10.957, 5.383], [1.8, 0.029, 6.917], [5.937, 11.709, 1.964], [8.041, 7.327, 6.94], [4.758, 4.958, 0.026], [12.286, 5.399, 9.822], [13.1, 7.105, 2.814], [5.646, 1.056, 7.083], [7.897, 13.179, 0.157], [1.365, 9.509, 5.437], [13.88, 7.101, 7.229], [9.55, 7.807, 10.086], [2.341, 11.63, 12.76], [12.231, 2.434, 3.36], [0.771, 11.584, 8.807], [0.816, 5.445, 11.497], [4.142, 13.359, 9.953], [11.804, 12.605, 6.571], [6.935, 9.404, 4.513], [11.254, 8.104, 0.031], [1.699, 2.906, 0.841], [12.703, 2.202, 11.13], [7.792, 6.636, 13.341], [7.113, 4.057, 5.961], [2.482, 5.627, 3.092], [13.259, 10.068, 2.068], [12.893, 1.653, 6.257], [4.501, 2.603, 3.98], [5.222, 2.729, 10.311], [7.398, 0.774, 11.625], [11.901, 1.846, 0.33], [8.43, 10.033, 12.227], [2.557, 10.711, 2.169]], "Se": [[2.197, 5.385, 0.498], [2.982, 7.851, 10.625], [11.02, 6.46, 2.04], [13.403, 3.475, 1.429], [5.944, 11.993, 13.822], [10.953, 6.789, 8.414], [0.04, 11.078, 12.372], [0.008, 8.187, 0.986], [7.34, 5.13, 8.004], [7.612, 2.637, 10.199], [13.45, 0.583, 4.178], [12.671, 6.094, 11.998], [7.707, 8.752, 9.013], [10.306, 1.862, 2.096], [7.967, 12.878, 2.495], [14.118, 8.983, 8.942], [2.008, 13.925, 13.307], [11.45, 3.208, 9.358], [10.986, 12.48, 4.338], [3.91, 12.56, 2.86], [0.599, 2.879, 11.76], [4.831, 4.45, 5.371], [6.095, 2.388, 2.254], [5.435, 6.231, 2.135], [2.811, 8.82, 3.545], [3.212, 9.969, 14.237], [2.212, 2.974, 3.409], [12.894, 9.065, 4.241], [4.922, 0.703, 11.74], [9.273, 8.904, 4.258], [14.187, 12.334, 6.466], [0.099, 5.484, 3.939], [8.355, 4.65, 0.324], [11.204, 10.49, 1.065], [5.807, 7.953, 5.934], [4.262, 2.617, 8.191], [8.895, 5.882, 11.383], [11.707, 3.541, 5.368], [3.974, 11.245, 11.005], [5.451, 7.155, 12.972], [12.62, 13.84, 0.427], [3.896, 4.377, 11.258], [9.643, 12.298, 12.87], [0.607, 2.142, 7.4], [0.241, 5.271, 8.882], [11.293, 0.442, 7.557], [5.934, 13.277, 8.37], [10.925, 2.655, 12.639], [6.037, 9.406, 2.306], [10.452, 10.941, 7.583], [4.371, 0.516, 5.148], [10.683, 9.463, 11.296], [8.515, 4.92, 4.221], [2.016, 14.171, 9.479], [7.195, 11.622, 5.431], [2.906, 10.755, 7.647], [0.51, 11.898, 2.26], [2.15, 7.265, 6.594], [8.66, 8.564, 0.167], [7.889, 1.236, 13.868], [7.743, 1.761, 6.262], [8.463, 13.018, 10.879], [12.893, 14.084, 10.721]]}}, "run_times": ["melt and quench on a learned NEP in LAMMPS, and an anneal on PET-MAD-S 1.6, 6 runs (100 atoms): 695 to 2,226 s each on 4 vCPUs (AMD EPYC, Intel Xeon).", "r²SCAN+rVV10 relaxation in VASP, 6 runs (100 atoms): 314 to 1,450 s each on 16 vCPUs (AMD EPYC, Intel Xeon).", "r²SCAN response to a field in VASP, 4 runs (100 atoms): 1,008 to 1,135 s each on 16 vCPUs (Intel Xeon).", "r²SCAN+rVV10 force constants in VASP, 4 runs (100 atoms): 441 to 494 s each on 16 vCPUs (AMD EPYC, Intel Xeon).", "r²SCAN+rVV10 elastic constants in VASP, 6 runs (100 atoms): 695 to 1,020 s each on 16 vCPUs (AMD EPYC, Intel Xeon).", "HSE06 levels in VASP, 4 runs (100 atoms): 159 to 249 s each on 16 vCPUs (AMD EPYC, Intel Xeon).", "r²SCAN optical spectrum in VASP, 4 runs (100 atoms): 367 to 663 s each on 16 vCPUs (AMD EPYC, Intel Xeon)."]}